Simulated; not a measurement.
{"material": "CoSi₂ on InAlAs₂(001)", "family": "semiconductors under one contact", "design": {"semiconductor": "InAlAs2", "face": "(001)", "contact": "CoSi2"}, "name": "CoSi₂ on InAlAs₂(001)", "semiconductor": "InAlAs2", "semiconductor_face": "(001)", "contact": "CoSi2", "contact_structure": "fluorite type", "contact_space_group": "Fm-3m", "spin": "none, so any magnetic order is left out", "terminating_element": null, "segregated_element": null, "method": "Periodic cells of alternating semiconductor and contact, each with two interfaces and its own orientation of the contact, which takes the strain. The learned potential PET-MAD chose each cell's endings and arrangement. Our DFT code then relaxed all but the semiconductor's middle in r²SCAN (PAW, 480 eV). A barrier joins r²SCAN's Fermi level to the bulk's HSE06 band edges through the electrostatic potential in that middle, with spin–orbit coupling in the valence edge. It and the interface energy are means of the cell's two interfaces. The interface energy is against the bulk semiconductor and the strained contact, whose strain energy is the learned potential's, at the chemical potentials given, which are in the middle of any range that is left free, and against the pure element for any added atoms. That with no reservoir has each cell at the potentials that favour it least, of those that the two crystals allow with the difference between the two mixed elements held as given. A relaxation has settled once its forces are under 0.12 eV/Å and the next step promises under 0.03 eV, or once they are under 0.35 eV/Å and two steps have gained under 0.03 eV.", "check_against_measurements": {"summary": "The calculated electron barriers were compared with 84 published values, for cleanly laid metals and a few silicides on 16 semiconductors, and their difference between two semiconductors under one contact was 0.42 eV off (root mean square), or 0.38 eV without two partly finished cases. Diamond, SiC, GaN and ZnO were then set aside, as their barriers had been 0.6 to 1.2 eV off in separate checks of changing the contact, and on the other eleven it was 0.30 eV off, against 0.58 eV for predicting none, with barriers that were 0.16 eV too low on average, and nearly 0.4 eV on ZnS, ZnTe and CdTe. The difference between two contacts on one III–V crystal was worse than predicting none, and so was that between two nitrides or other such compounds on Si or Ge. On Ge, counting a later comparison, six of the seven contacts that were calculated under 0.35 eV measure 0.49 to 0.60. The ordered alloys, InAs, GaSb, AlSb, AlP, BP, BAs, BeTe, CdSe, the polar faces of CdS, compound contacts on any of these but Si and Ge, hole barriers, interface energies and the effect of changing the face are unchecked.", "properties": {"electron barrier": {"bar": "missed, with an error in a change of 0.42 eV, against a bar of 0.40 and 1.50 for predicting no change, once two partly finished cases are counted", "least_change_taken_as_resolved": "0.45 eV"}}, "failed": {"a barrier's change between two contacts on one III–V crystal": "an error in a change of 0.22 eV, against a bar of 0.40 and 0.17 for predicting no change", "a barrier's change between two nitrides or other such compounds on Si or Ge": "an error in a change of 0.36 eV, against a bar of 0.40 and 0.26 for predicting no change"}}, "notes": ["with one cell, the barrier is that of the arrangement found, and another search could give a different one", "arsenic's chemical potential is against its layers as r²SCAN relaxed them, which lie much further apart than in grey arsenic", "every interface is clean and at 0 K; the search lets the outer 3 to 4 Å of each crystal mix, which for a reactive metal can take up most or all of the contact, as that may be only 11 Å thick", "the search is short and can miss the lowest arrangement, and the barriers have no image lowering or band bending", "the k-mesh is shifted to leave out the zone's centre, so states at a band's very edge aren't sampled; a negative barrier means that the Fermi level lies in the band, and its size is rough", "VASP supplied the band edges' small steps from the k-mesh to the true extrema, and the spin–orbit shift", "the two mixed elements' chemical potentials differ as the energies of formation of InAs and AlAs do, or as nearly as the contact allows", "InAlAs₂ is an ordered crystal, which stands for the alloy with equal parts"], "caution": "Some of these results are doubtful; see the notes after them.", "electron_barrier_eV": 0.56, "hole_barrier_eV": 0.8, "hse06_band_gap_eV": 1.36, "interface_energy_J_per_m2": 1.99, "interface_energy_with_no_reservoir_J_per_m2": 2.39, "values_are": "means over the cells", "cells_without_a_result": 0, "barrier_standard_error_eV": 0.15, "barrier_standard_error_is": "from the difference between a cell's two interfaces", "chemical_potentials_against_the_elements_eV": {"In": -0.37, "Al": -0.85, "As": -0.37, "Co": -0.62, "Si": -0.31}, "cells": [{"contact_face": "(100)", "contact_strains_percent": [-1.1, -1.1], "area_angstrom2": 69.1, "formula": "Al14As29Co30In14Si50", "electron_barrier_eV": 0.56, "hole_barrier_eV": 0.8, "interface_energy_J_per_m2": 1.99, "rough_electron_barriers_at_the_semiconductors_upper_and_lower_faces_from_the_field_in_its_middle_eV": [0.72, 0.41], "depth_of_the_deepest_atom_whose_bonding_differs_from_the_bulks_angstrom": 4.0, "k_mesh": [4, 4, 1], "largest_force_eV_per_angstrom": 0.072, "relaxation_settled": true, "thickest_mixed_layer_angstrom": 0.0, "contact_atoms": 80, "contact_atoms_over_3.6_angstrom_from_the_semiconductors": 51, "structure_from_the_learned_potential": {"lattice_angstrom": [[8.311, 0.0, 0.0], [0.0, 8.311, 0.0], [2.158, -3.633, 34.605]], "species": ["Co", "Co", "Co", "Co", "Co", "Si", "Si", "Si", "Si", "Si", "Si", "Si", "Si", "Si", "Si", "Co", "Co", "Co", "Co", "Co", "As", "As", "As", "As", "In", "In", "Al", "Al", "Al", "Al", "As", "As", "As", "As", "In", "In", "In", "In", "As", "As", "As", "As", "Al", "Al", "Al", "Al", "As", "As", "As", "As", "In", "In", "In", "In", "As", "As", "As", "As", "Al", "Al", "Al", "Al", "As", "As", "As", "As", "In", "In", "In", "In", "As", "As", "As", "As", "As", "Al", "Al", "Co", "Co", "Co", "Co", "Co", "Si", "Si", "Si", "Si", "Si", "Si", "Si", "Si", "Si", "Si", "Co", "Co", "Co", "Co", "Co", "Si", "Si", "Si", "Si", "Si", "Si", "Si", "Si", "Si", "Si", "Co", "Co", "Co", "Co", "Co", "Si", "Si", "Si", "Si", "Si", "Si", "Si", "Si", "Si", "Si", "Co", "Co", "Co", "Co", "Co", "Si", "Si", "Si", "Si", "Si", "Si", "Si", "Si", "Si", "Si"], "cartesian_positions_angstrom": [[3.736, 2.923, -12.811], [0.413, 1.252, -12.809], [5.402, 7.865, -12.772], [7.059, 4.621, -12.772], [2.074, 6.242, -12.752], [4.588, 1.261, -11.505], [5.396, 3.743, -11.432], [7.072, 0.427, -11.431], [7.874, 2.912, -11.503], [2.08, 2.084, -11.452], [6.232, 6.242, -11.361], [3.768, 6.99, -11.437], [0.388, 5.488, -11.435], [2.877, 4.532, -11.399], [1.273, 7.952, -11.397], [6.232, 2.083, -10.144], [4.544, 5.289, -10.02], [7.917, 7.184, -10.019], [1.121, 3.775, -10.154], [3.033, 0.388, -10.152], [0.908, 5.723, -8.774], [3.245, 6.755, -8.775], [7.84, 2.596, -8.549], [4.632, 1.556, -8.546], [6.228, 6.244, -8.431], [2.082, 2.089, -8.516], [-0.158, 0.119, -7.828], [0.103, 4.291, -6.897], [4.06, 8.182, -6.892], [4.332, 4.04, -7.829], [6.327, -0.062, -5.931], [6.151, 4.218, -5.935], [1.803, 0.042, -5.96], [2.359, 4.113, -5.963], [6.233, 6.233, -4.298], [6.233, 2.078, -4.298], [2.078, 6.233, -4.298], [2.078, 2.078, -4.298], [0.0, 6.233, -2.695], [0.0, 2.078, -2.695], [4.156, 6.233, -2.695], [4.156, 2.078, -2.695], [0.0, 0.0, -1.348], [0.0, 4.156, -1.348], [4.156, 8.311, -1.348], [4.156, 4.156, -1.348], [6.233, 0.0, 0.0], [6.233, 4.156, 0.0], [2.078, 0.0, 0.0], [2.078, 4.156, 0.0], [6.233, 6.233, 1.603], [6.233, 2.078, 1.603], [2.078, 6.233, 1.603], [2.078, 2.078, 1.603], [0.0, 6.233, 3.206], [0.0, 2.078, 3.206], [4.156, 6.233, 3.206], [4.156, 2.078, 3.206], [0.0, 0.0, 4.554], [0.0, 4.156, 4.554], [4.156, 8.311, 4.554], [4.156, 4.156, 4.554], [6.249, -0.053, 5.878], [6.245, 3.923, 5.864], [2.036, 0.053, 6.006], [2.076, 4.285, 5.881], [6.394, 6.061, 7.29], [1.946, 2.257, 7.503], [6.491, 1.876, 7.647], [2.034, 6.262, 7.648], [4.197, 2.314, 8.857], [4.346, 6.555, 9.097], [8.419, 2.595, 9.491], [-0.111, 5.862, 9.234], [7.529, 8.2, 9.799], [5.126, 4.428, 10.094], [3.312, 0.377, 10.354], [7.544, 4.323, 10.901], [2.865, 6.162, 11.037], [0.923, 0.913, 11.035], [5.584, 7.645, 11.054], [4.217, 2.494, 11.184], [3.411, 4.296, 12.356], [6.677, 5.936, 12.317], [0.972, 5.168, 12.221], [7.506, 0.08, 12.331], [8.406, 2.657, 12.323], [5.941, 3.424, 12.396], [1.748, 7.608, 12.435], [4.231, 6.789, 12.635], [2.518, 1.799, 12.493], [5.048, 0.943, 12.539], [8.351, 6.748, 13.662], [6.79, 1.756, 13.706], [1.712, 3.533, 13.694], [5.089, 5.077, 13.773], [3.362, 0.139, 13.885], [6.741, 5.935, 15.096], [3.393, 4.286, 15.086], [8.402, 2.635, 15.081], [5.101, 0.96, 15.12], [1.684, 7.577, 15.109], [2.533, 1.855, 15.107], [7.568, 0.1, 15.091], [4.242, 6.75, 15.158], [0.89, 5.132, 15.086], [5.923, 3.419, 15.094], [7.564, 4.272, 16.447], [4.235, 2.621, 16.428], [0.897, 0.961, 16.437], [5.911, 7.596, 16.45], [2.552, 5.933, 16.45], [4.234, 6.768, 17.796], [0.907, 5.106, 17.801], [5.898, 3.444, 17.785], [2.572, 1.787, 17.78], [7.563, 0.121, 17.798], [8.388, 2.614, 17.794], [5.062, 0.954, 17.787], [1.732, 7.606, 17.79], [6.736, 5.934, 17.796], [3.404, 4.275, 17.787], [5.066, 5.099, 19.131], [1.745, 3.441, 19.132], [6.718, 1.78, 19.131], [3.395, 0.126, 19.126], [8.389, 6.769, 19.151], [1.738, 7.617, 20.482], [6.734, 5.917, 20.481], [3.412, 4.264, 20.486], [8.39, 2.61, 20.46], [5.056, 0.957, 20.485], [5.89, 3.437, 20.48], [2.578, 1.787, 20.479], [7.561, 0.129, 20.488], [4.233, 6.768, 20.468], [0.908, 5.094, 20.487]]}, "structure_relaxed_in_r2scan": {"lattice_angstrom": [[8.311, 0.0, 0.0], [0.0, 8.311, 0.0], [2.154, -3.624, 34.645]], "species": ["Co", "Co", "Co", "Co", "Co", "Si", "Si", "Si", "Si", "Si", "Si", "Si", "Si", "Si", "Si", "Co", "Co", "Co", "Co", "Co", "As", "As", "As", "As", "In", "In", "Al", "Al", "Al", "Al", "As", "As", "As", "As", "In", "In", "In", "In", "As", "As", "As", "As", "Al", "Al", "Al", "Al", "As", "As", "As", "As", "In", "In", "In", "In", "As", "As", "As", "As", "Al", "Al", "Al", "Al", "As", "As", "As", "As", "In", "In", "In", "In", "As", "As", "As", "As", "As", "Al", "Al", "Co", "Co", "Co", "Co", "Co", "Si", "Si", "Si", "Si", "Si", "Si", "Si", "Si", "Si", "Si", "Co", "Co", "Co", "Co", "Co", "Si", "Si", "Si", "Si", "Si", "Si", "Si", "Si", "Si", "Si", "Co", "Co", "Co", "Co", "Co", "Si", "Si", "Si", "Si", "Si", "Si", "Si", "Si", "Si", "Si", "Co", "Co", "Co", "Co", "Co", "Si", "Si", "Si", "Si", "Si", "Si", "Si", "Si", "Si", "Si"], "cartesian_positions_angstrom": [[3.736, 2.926, -12.831], [0.414, 1.239, -12.841], [5.398, 7.874, -12.792], [7.062, 4.602, -12.798], [2.075, 6.235, -12.8], [4.594, 1.266, -11.548], [5.394, 3.744, -11.462], [7.071, 0.42, -11.467], [7.871, 2.9, -11.557], [2.072, 2.083, -11.511], [6.23, 6.235, -11.433], [3.758, 6.984, -11.489], [0.39, 5.492, -11.491], [2.857, 4.538, -11.46], [1.287, 7.939, -11.466], [6.239, 2.081, -10.183], [4.526, 5.287, -10.058], [7.934, 7.184, -10.061], [1.101, 3.786, -10.182], [3.04, 0.381, -10.185], [0.889, 5.707, -8.791], [3.264, 6.769, -8.795], [7.839, 2.548, -8.548], [4.622, 1.601, -8.568], [6.234, 6.23, -8.506], [2.077, 2.087, -8.609], [-0.206, 0.108, -7.834], [0.11, 4.268, -6.924], [4.047, 8.203, -6.926], [4.374, 4.044, -7.834], [6.3, -0.04, -5.916], [6.168, 4.194, -5.912], [1.797, 0.028, -5.943], [2.36, 4.129, -5.944], [6.233, 6.233, -4.298], [6.233, 2.078, -4.298], [2.078, 6.233, -4.298], [2.078, 2.078, -4.298], [0.0, 6.233, -2.695], [0.0, 2.078, -2.695], [4.156, 6.233, -2.695], [4.156, 2.078, -2.695], [0.0, 0.0, -1.348], [0.0, 4.156, -1.348], [4.156, 8.311, -1.348], [4.156, 4.156, -1.348], [6.233, 0.0, 0.0], [6.233, 4.156, 0.0], [2.078, 0.0, 0.0], [2.078, 4.156, 0.0], [6.233, 6.233, 1.603], [6.233, 2.078, 1.603], [2.078, 6.233, 1.603], [2.078, 2.078, 1.603], [0.0, 6.233, 3.206], [0.0, 2.078, 3.206], [4.156, 6.233, 3.206], [4.156, 2.078, 3.206], [0.0, 0.0, 4.554], [0.0, 4.156, 4.554], [4.156, 8.311, 4.554], [4.156, 4.156, 4.554], [6.252, -0.015, 5.891], [6.249, 3.928, 5.874], [2.038, 0.046, 5.996], [2.076, 4.284, 5.873], [6.341, 6.089, 7.278], [1.968, 2.252, 7.501], [6.543, 1.896, 7.712], [2.011, 6.257, 7.65], [4.228, 2.371, 8.829], [4.307, 6.56, 9.076], [8.519, 2.613, 9.535], [-0.15, 5.878, 9.176], [7.526, 8.186, 9.82], [5.052, 4.438, 10.109], [3.309, 0.378, 10.347], [7.549, 4.326, 10.902], [2.899, 6.139, 11.037], [0.932, 0.91, 11.038], [5.586, 7.635, 11.06], [4.21, 2.476, 11.184], [3.426, 4.28, 12.362], [6.676, 5.933, 12.336], [0.998, 5.153, 12.218], [7.499, 0.071, 12.354], [8.397, 2.65, 12.34], [5.942, 3.442, 12.388], [1.762, 7.593, 12.438], [4.238, 6.79, 12.636], [2.522, 1.775, 12.507], [5.038, 0.933, 12.54], [8.37, 6.73, 13.661], [6.773, 1.77, 13.703], [1.724, 3.518, 13.697], [5.084, 5.072, 13.771], [3.367, 0.125, 13.888], [6.737, 5.934, 15.089], [3.401, 4.28, 15.094], [8.399, 2.632, 15.07], [5.088, 0.967, 15.117], [1.682, 7.569, 15.117], [2.534, 1.836, 15.112], [7.567, 0.098, 15.067], [4.244, 6.743, 15.16], [0.888, 5.123, 15.086], [5.921, 3.423, 15.102], [7.563, 4.278, 16.45], [4.232, 2.621, 16.446], [0.885, 0.956, 16.441], [5.918, 7.607, 16.448], [2.559, 5.925, 16.454], [4.236, 6.768, 17.795], [0.905, 5.106, 17.804], [5.894, 3.446, 17.786], [2.563, 1.786, 17.783], [7.557, 0.122, 17.808], [8.381, 2.615, 17.792], [5.066, 0.951, 17.794], [1.728, 7.603, 17.782], [6.73, 5.938, 17.789], [3.397, 4.275, 17.8], [5.07, 5.104, 19.132], [1.732, 3.441, 19.139], [6.725, 1.784, 19.138], [3.393, 0.124, 19.123], [8.388, 6.77, 19.144], [1.739, 7.609, 20.477], [6.723, 5.931, 20.48], [3.409, 4.271, 20.472], [8.382, 2.615, 20.472], [5.051, 0.954, 20.471], [5.889, 3.439, 20.483], [2.57, 1.785, 20.479], [7.559, 0.128, 20.488], [4.232, 6.772, 20.473], [0.893, 5.097, 20.486]]}}], "notes_on_the_results": {"notes": ["the search could add or remove atoms at the chemical potentials given, as if from a reservoir, and the interface energy includes what that gained; had the two crystals been their only source, with pure elements left over or the alloy's proportions shifted, the same cells would give 2.39 J/m², or less if those elements reacted in turn", "along (001) this ordered alloy is a stack of pure planes, and the search tried only three of each face's four endings, so which parent compound's layer meets the contact, and a surplus of up to a plane, may come from that limit or from only a slight preference"]}, "run_times": ["structure search with the learned potential PET-MAD (137 atoms): 981 s on 16 vCPUs (AMD EPYC).", "r²SCAN relaxation in our DFT code (137 atoms): 172 s on 16 vCPUs (AMD EPYC).", "r²SCAN single point in our DFT code (137 atoms): 624 s on 16 vCPUs (AMD EPYC)."]}